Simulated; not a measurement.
{"formula": "BaAg2Bi2O6", "space_group": "C2/m", "property": "plasma frequency and Fermi velocity", "method": {"name": "r²SCAN", "program": "The DFT code and BoltzTraP2 26.3.1", "known_error": "In our tests on 28 metals, its plasma frequencies missed the measured ones by 13% in the median and were mostly too high, most of all in the magnets Fe and FeSn, at 1.7 and 2.6 times the measured."}, "notes": ["The sums over the Fermi surface are at 300 K, without spin–orbit coupling. The plasma frequency is Drude's, unscreened. All electrons are taken to have one mean free path λ, which isn't calculated. Correlations that make electrons heavier are left out.", "The remaining notes are on the crystal's structure and ground state.", "r²SCAN puts Cu's and Ag's filled d levels too high, so such a compound's gap is typically 0.8 to 1.5 eV too narrow, and can close."], "caution": "Some of these results are doubtful; see the notes after them.", "values": {"plasma_frequency_eV": 0.64, "rms_fermi_velocity_1e5_m_per_s": 2.95, "resistivity_times_mean_free_path_1e-16_ohm_m2": 369, "lowest_plasma_frequency_eV": 0.28, "highest_plasma_frequency_eV": 0.87, "resistivity_times_mean_free_path_along_best_axis_1e-16_ohm_m2": 210, "resistivity_times_mean_free_path_along_worst_axis_1e-16_ohm_m2": null}, "structure": {"cell": {"a": 6.459, "b": 10.771, "c": 6.985, "beta": 113.98}, "sites": [["Ag", "4g", 0, 0.1988, 0], ["Ba", "2c", 0, 0, 0.5], ["Bi", "4h", 0, 0.3406, 0.5], ["O", "4i", 0.4515, 0, 0.669], ["O", "8j", 0.1246, 0.1951, 0.3209]], "relaxed_in": "r²SCAN", "starting_structure": "a calculated one from the Alexandria database"}, "ground_state": {"method": "r²SCAN", "program": "dft", "energy_above_hull_meV_per_atom": 156, "magnetic_order": "none"}, "notes_on_the_results": {"notes": ["The plasma frequency is 0.87 eV along a, 0.61 along b and 0.28 normal to the ab plane, with a root mean square of 0.64. On their own k-mesh, these sums have 0.036 states per eV and atom at the Fermi level.", "The resistivity times λ is 210 × 10⁻¹⁶ Ω m² along a, 352 along b and 1900 normal to the ab plane, with a harmonic mean of 369. A product of over 999 isn't given as a value, since it is only rough, and the k-mesh's noise can make it far too low.", "These figures aren't quite converged: between the two densest k-meshes that were used, the lowest, the middle and the highest plasma frequency differ by 0.00, 0.02 and 0.04 eV, and their root mean square by 4%.", "A check of the slopes at some points suggests that the interpolation makes the plasma frequency about 3% too low.", "In this method it has few carriers, whose number rests on a slight overlap of the bands, so these figures are only rough.", "The remaining notes are on the crystal's structure and ground state.", "The crystal's relaxation began in space group P-1 with 11 atoms in the primitive cell, and ended within 0.03 Å of the higher symmetry of space group C2/m."]}, "run_times": {"this_property": ["r²SCAN single point with band energies, 17 runs (11 atoms, 216 k-points): from 13 s (bands at 320 k-points) to 42 s (bands at 1,502 k-points) on 16 vCPUs (AMD EPYC), summing to 8.0 min.", "BoltzTraP2, band interpolation and Boltzmann transport, 3 runs (11 atoms, 2 bands): from 2 s (197 irreducible k-points) to 6 s (1,366 irreducible k-points) on 4 vCPUs (Intel Xeon), summing to 10 s.", "BoltzTraP2, band interpolation and Boltzmann transport, 2 runs (11 atoms, 2 bands): 84 s (3,782 irreducible k-points) and 4.5 min (10,513 irreducible k-points) on 32 vCPUs (AMD EPYC).", "Together these used 5.3 vCPU-hours."]}}